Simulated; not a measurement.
{"formula": "VIrSi", "space_group": "Pnma", "property": "magnetic ordering temperature, exchange couplings and magnons", "method": {"name": "r²SCAN linear response, with a classical Monte Carlo", "program": "The DFT code and UppASD 6.0.2"}, "notes": ["The spins are turned slightly, with all the electrons free to relax, and the energy is mapped on E = −Σ J e·e over pairs of unit vectors, so a positive J favours parallel spins.", "The Curie–Weiss temperature is much rougher than an ordering temperature, and can have the wrong sign where couplings compete.", "A coupling's neighbours are the number of such pairs that an atom of its first site has, on average.", "The values leave out spin–orbit coupling.", "The remaining notes are on the crystal's structure and ground state.", "r²SCAN can give a metal moments that are too large, or that the real one lacks, and can choose the wrong order.", "r²SCAN's large moments on V made several metals' volumes over 5% too large in our tests."], "caution": "Some of these results are doubtful; see the notes after them.", "structure": {"cell": {"a": 6.127, "b": 3.899, "c": 7.054}, "sites": [["V", "4c", 0.0242, 0.25, 0.177], ["Ir", "4c", 0.1592, 0.25, 0.5554], ["Si", "4c", 0.2732, 0.25, 0.8729]], "relaxed_in": "r²SCAN", "starting_structure": "a calculated one from the Open Quantum Materials Database"}, "values": {"neel_temperature_K": 410, "mean_field_temperature_K": 602, "curie_weiss_temperature_K": -321, "model_keeps_the_order": true, "magnon_bandwidth_meV": 261, "fastest_magnon_speed_km_per_s": 53, "slowest_magnon_speed_km_per_s": 23, "mean_spins_with_what_they_induce_μB": {"V": 2.03}, "chief_couplings": [{"pair": "V–V", "distance_Å": 3.18, "neighbours": 2, "spins": "parallel", "J_meV": 35.2}, {"pair": "V–V", "distance_Å": 3.23, "neighbours": 2, "spins": "opposed", "J_meV": -14.6}, {"pair": "V–V", "distance_Å": 3.9, "neighbours": 2, "spins": "parallel", "J_meV": -4.5}, {"pair": "V–V", "distance_Å": 4.89, "neighbours": 4, "spins": "opposed", "J_meV": -12.5}, {"pair": "V–V", "distance_Å": 4.97, "neighbours": 2, "spins": "parallel", "J_meV": -12.4}, {"pair": "V–V", "distance_Å": 5.25, "neighbours": 4, "spins": "opposed", "J_meV": -9.9}]}, "ground_state": {"method": "r²SCAN", "program": "dft", "energy_above_hull_meV_per_atom": 0, "magnetic_order": "antiferromagnetic"}, "notes_on_the_results": {"notes": ["In this calculation it is a metal.", "All of one atom's couplings add up to: V +156 meV. In such a sum each counts as positive where it favours this order. The model fades them out between 12 and 24 Å, and each sum is of the faded ones, though the chief couplings are given whole. In the model, parallel spins lie 119 meV per spin above this order, with the structure held.", "In the model this order is stable against every small turn, so no spiral, canting or other order lies lower.", "The magnons are from linear spin-wave theory without anisotropy. The higher magnons would be broadened by the electrons' spin flips.", "The response is on a k-mesh of 512 points, with a smearing of 0.1 eV.", "A metal's distant couplings converge slowly. In our test on 142 metals of up to 16 atoms, by the force theorem, a k-mesh 1.5 times as fine, with the couplings faded out by 36 Å, changed the mean-field temperature by a median 1%. It changed those stiffnesses and magnon speeds that we would give as values by a median 3%, and one in ten by over 14%, and it reversed the order's stability against small turns in 9 of the metals."]}, "run_times": {"this_property": ["r²SCAN single point (12 atoms, 90 k-points, spin-polarised, light settings): 13 s on 4 vCPUs (AMD EPYC).", "r²SCAN single point with exchange couplings (12 atoms, 512 k-points, spin-polarised): 11 min on 16 vCPUs (Intel Xeon).", "UppASD, classical Heisenberg Monte Carlo temperature scan with the model's ground state and spin waves (4 spins and 2,696 couplings per cell, supercells of some thousands of spins): 3.8 min on 4 vCPUs (AMD EPYC).", "Together these used 3.2 vCPU-hours."]}}